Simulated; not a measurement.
{"formula": "NbV3Ru6", "space_group": "P2_1/m", "property": "Mössbauer parameters", "of": {"nucleus": "99Ru"}, "method": {"name": "r²SCAN", "program": "dft", "known_error": "In our tests its isomer shifts missed 11 measured ones by 0.06 mm/s on average, of a range of 1.9."}, "notes": ["The parameters are for atoms at rest. Velocities are for the γ ray of 89.4 keV. The coupling is eQVzz, for the excited level's tabulated quadrupole moment Q of +231 mb (Stone, IAEA, INDC(NDS)-0833, 2021). A site's number counts its element's sites in the structure's order.", "The isomer shift is against Ru metal, from the density at the nucleus by a straight line that is fitted to the measured shifts of 11 sites. Four of those are complex ions, which we calculated in salts of our own choice. We haven't compared this nucleus's calculated couplings with measured ones.", "Where the asymmetry is near 1, the signs and Vzz's axis say little."], "structure": {"cell": {"a": 7.781, "b": 4.083, "c": 8.863, "beta": 97.74}, "sites": [["Nb", "2e", 0.0525, 0.25, 0.3858], ["V", "2e", 0.2432, 0.25, 0.0454], ["V", "2e", 0.4422, 0.25, 0.6048], ["V", "2e", 0.6502, 0.25, 0.1776], ["Ru", "2e", 0.19, 0.25, 0.7393], ["Ru", "2e", 0.3832, 0.25, 0.3174], ["Ru", "2e", 0.5446, 0.25, 0.8969], ["Ru", "2e", 0.73, 0.25, 0.4816], ["Ru", "2e", 0.8555, 0.25, 0.7769], ["Ru", "2e", 0.9244, 0.25, 0.0782]], "relaxed_in": "r²SCAN", "starting_structure": "a calculated one from the Alexandria database"}, "values": {"sites": {"Ru1": {"isomer_shift_mm_per_s": 0.04, "quadrupole_coupling_mm_per_s": -0.14, "Vzz_1e21_V_per_m2": -1.83, "asymmetry": 0.08, "Vzz_axis": "at 55° to its shortest bond (to V)"}, "Ru2": {"isomer_shift_mm_per_s": 0.08, "quadrupole_coupling_mm_per_s": 0.3, "Vzz_1e21_V_per_m2": 3.81, "asymmetry": 0.26, "Vzz_axis": "at 88° to its shortest bond (to V)"}, "Ru3": {"isomer_shift_mm_per_s": 0.04, "quadrupole_coupling_mm_per_s": 0.36, "Vzz_1e21_V_per_m2": 4.62, "asymmetry": 0.7, "Vzz_axis": "at 33° to its shortest bond (to V)"}, "Ru4": {"isomer_shift_mm_per_s": 0.07, "quadrupole_coupling_mm_per_s": -0.3, "Vzz_1e21_V_per_m2": -3.89, "asymmetry": 0.9, "Vzz_axis": "at 56° to its shortest bond (to V)"}, "Ru5": {"isomer_shift_mm_per_s": 0.0, "quadrupole_coupling_mm_per_s": -0.33, "Vzz_1e21_V_per_m2": -4.21, "asymmetry": 0.52, "Vzz_axis": "at 50° to its shortest bond (to Ru)"}, "Ru6": {"isomer_shift_mm_per_s": 0.05, "quadrupole_coupling_mm_per_s": 0.53, "Vzz_1e21_V_per_m2": 6.8, "asymmetry": 0.23, "Vzz_axis": "along a (towards a neighbouring V)"}}, "mean_isomer_shift_mm_per_s": 0.05}, "ground_state": {"method": "r²SCAN", "program": "dft", "energy_above_hull_meV_per_atom": 32, "magnetic_order": "none"}, "notes_on_the_results": {"notes": ["By Löwdin's projections, Ru3's d orbitals hold 7.33 electrons, and dxy + dx²−y² − (dxz + dyz)/2 − dz² is +0.04, with z along the axis of Vzz; Ru5's d orbitals hold 7.25 electrons, and dxy + dx²−y² − (dxz + dyz)/2 − dz² is −0.08, with z along the axis of Vzz; Ru6's d orbitals hold 7.31 electrons, and dxy + dx²−y² − (dxz + dyz)/2 − dz² is +0.05, with z along the axis of Vzz. These counts move charge from anions to cations, so they compare only between sites with like neighbours, and to about 0.03 electron. A positive imbalance makes Vzz more positive, but uneven p orbitals, which aren't counted, often outweigh it."]}, "run_times": {"this_property": ["r²SCAN single point with electric field gradients, 2 runs (20 atoms): 24 s (320 k-points) and 38 s (660 k-points) on 16 vCPUs (AMD EPYC).", "r²SCAN single point (20 atoms, 320 k-points): 59 s on 16 vCPUs (Intel Xeon).", "Together these used 32 vCPU-minutes."]}}